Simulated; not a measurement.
{"formula": "BaPdWO6", "space_group": "P312", "property": "Raman spectrum", "method": {"name": "harmonic modes at Γ, from force constants, Born charges and Raman tensors by perturbation theory in r²SCAN, with Placzek's formula for a powder's areas at 532 nm and 300 K, off resonance", "program": "The DFT code, with our own scripts for the modes, their symmetries and their areas", "known_error": "In our tests on 40 insulators, half of 110 measured Raman lines were met within 1.4%, and nine in ten within 7%; the line of largest area was the one that is measured strongest in 8 of 10 crystals (whose spectra we took from memory), and no efficiency was set against a measured one."}, "notes": ["Strongest means of largest area. Widths aren't calculated, and a narrow line may stand taller.", "Only a few kinds of bond are examined in naming a mode's motion, so it may also stretch others.", "Polar modes are given at their transverse frequencies, with only the Raman area that is scattered within about 15 cm⁻¹ of those. Their longitudinal and oblique waves scatter at other frequencies, and are left out of the lines, the total and the shares.", "Stability away from Γ wasn't calculated.", "The values leave out spin–orbit coupling.", "The remaining notes are on the crystal's structure and ground state.", "In our tests on compounds of Rh, Ir, Pd, Pt or Au with oxygen or a halogen, the gap in r²SCAN was typically 30 to 50% narrower than HSE06's, which may itself be too wide."], "caution": "Some of these results are doubtful; see the notes after them.", "values": {"lines_allowed_by_symmetry": 11, "strongest_line_cm-1": 591, "strongest_line_percent_of_area": 46, "strongest_line_efficiency_1e-9_per_cm_per_sr": 1500, "total_efficiency_1e-9_per_cm_per_sr": 3200, "lines": [{"frequency_cm-1": 88, "symmetry": "E", "area_percent_of_strongest": 1, "kinetic_energy_and_motion": "Ba 73%"}, {"frequency_cm-1": 175, "symmetry": "E", "area_percent_of_strongest": 2, "kinetic_energy_and_motion": "O 87%"}, {"frequency_cm-1": 258, "symmetry": "E", "area_percent_of_strongest": 11, "kinetic_energy_and_motion": "O 41%, W 39%, Pd 21%"}, {"frequency_cm-1": 297, "symmetry": "A1", "area_percent_of_strongest": 3, "kinetic_energy_and_motion": "O 100%"}, {"frequency_cm-1": 314, "symmetry": "E", "area_percent_of_strongest": 13, "kinetic_energy_and_motion": "O 75%, Pd 24%"}, {"frequency_cm-1": 473, "symmetry": "E", "area_percent_of_strongest": 4, "kinetic_energy_and_motion": "O 79%, Pd 19%; stretches Pd–O"}, {"frequency_cm-1": 523, "symmetry": "E", "area_percent_of_strongest": 24, "kinetic_energy_and_motion": "O 100%; stretches Pd–O"}, {"frequency_cm-1": 578, "symmetry": "E", "area_percent_of_strongest": 47, "kinetic_energy_and_motion": "O 98%; stretches W–O"}, {"frequency_cm-1": 591, "symmetry": "A1", "area_percent_of_strongest": 100, "kinetic_energy_and_motion": "O 100%; stretches Pd–O"}, {"frequency_cm-1": 604, "symmetry": "E", "area_percent_of_strongest": 10, "kinetic_energy_and_motion": "O 95%; stretches W–O"}, {"frequency_cm-1": 769, "symmetry": "A1", "area_percent_of_strongest": 4, "kinetic_energy_and_motion": "O 100%; stretches W–O"}], "optical_modes_by_where_symmetry_allows_them": {"Raman": "3A1", "infrared": "5A2", "Raman and infrared": "8E"}, "mean_electronic_permittivity": 5.07}, "structure": {"cell": {"a": 5.256, "c": 5.719}, "sites": [["Ba", "1a", 0, 0, 0], ["Pd", "1d", "1/3", "2/3", 0.5], ["W", "1f", "2/3", "1/3", 0.5], ["O", "6l", 0.3895, 0.0112, 0.6897]], "relaxed_in": "r²SCAN", "starting_structure": "a calculated one from the Alexandria database"}, "ground_state": {"method": "r²SCAN", "program": "dft", "energy_above_hull_meV_per_atom": 79, "magnetic_order": "none"}, "notes_on_the_results": {"notes": ["In the vibration at 591 cm⁻¹, with the largest move of an atom taken as 0.1 Å, the first-order changes of length include +0.10 Å for Pd–O (2.00 Å long) and −0.07 Å for Ba–O (2.69 Å long).", "With a least direct gap of only 1.87 eV in r²SCAN, the Raman strengths are rough, and in our test a gap of 1.2 eV gave ZnO the wrong strongest line. They grow fast as a gap narrows, so any error in the gap shows in them, and a laser of 2.33 eV that is near the real gap, or above it, gives other strengths, by resonance."]}, "run_times": {"this_property": ["r²SCAN DFPT Γ-point phonons, permittivity and Born charges with their ground state (9 atoms, 5×5×5 k-mesh, further k-points of its own for the field's response): 38 s on 16 vCPUs (Intel Xeon).", "r²SCAN DFPT Raman tensors and χ⁽²⁾ with their ground state (9 atoms, 100 k-points, further k-points of its own for the field's response): 49 s on 16 vCPUs (Intel Xeon).", "Together these used 23 vCPU-minutes."]}}